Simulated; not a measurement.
{"formula": "AlSiP", "space_group": "P3m1", "property": "point defect", "of": {"defect": "C on P's site", "site": ["P", "1c", "2/3", "1/3", 0.4181]}, "method": {"name": "HSE06 supercell at one k-point, with the atoms held where r²SCAN left them after a search in PBEsol, and corrected for its size", "program": "VASP 6.6.1, with our DFT code for the band gap and the permittivities, our DFT code for the step to the valence-band top, and pydefect 0.10.1 for the correction", "known_error": "Only two deep acceptors' levels were checked, which were 0.06 and 0.13 eV deeper than measured. Any check of this hybrid's levels against measurement, here or in the notes, used r²SCAN's step from the supercell's highest filled level to the valence-band top. None was repeated with the hybrid's own step, which is used here. That step is calculated in our DFT code, and is taken to be the same in VASP."}, "notes": ["Charges from +1 to −1 were calculated, in a supercell of 54 atoms whose images lie 11.6 Å apart. There, at one mean-value k-point, away from Γ, VASP relaxed eleven defect structures with PBEsol, and then, with r²SCAN, the best at each charge that the defect held. A relaxation stops, often at its first step in the second functional, once it is predicted to gain under 4 meV more in the first or 8 meV in the second, and that gain is counted. One that runs out of steps may have up to 50 meV left. The size correction (after Kumagai and Oba) uses a static permittivity of 10.3 to 10.5 by axis. Of two sites it is on the one that is lowest at a charge of −1, by 0.32 eV in PBEsol. Its other charges were started only there, and on another site its levels may differ.", "Only the nearest neighbours are listed, so longer bonds may be left out.", "The remaining notes are on the crystal's structure and ground state.", "The gap in r²SCAN is typically 20 to 30% too narrow, by our tests."], "caution": "Some of these results are doubtful; see the notes after them.", "values": {"host_band_gap_eV": 1.65, "stable_charges": [0, -1], "transition_levels": [{"charges": "0/-1", "above_valence_band_eV": null, "below_conduction_band_eV": null}]}, "structure": {"cell": {"a": 3.865, "c": 9.527}, "sites": [["Al", "1a", 0, 0, 0], ["Al", "1b", "1/3", "2/3", 0.3331], ["Si", "1a", 0, 0, 0.7401], ["Si", "1c", "2/3", "1/3", 0.6586], ["P", "1b", "1/3", "2/3", 0.0863], ["P", "1c", "2/3", "1/3", 0.4181]], "relaxed_in": "r²SCAN", "starting_structure": "a calculated one from the Alexandria database"}, "ground_state": {"method": "r²SCAN", "program": "our DFT code", "energy_above_hull_meV_per_atom": 58, "magnetic_order": "none"}, "notes_on_the_results": {"notes": ["VASP then ran HSE06 on two of the defect's structures and on the perfect cell, with the atoms held. Those are the states that were stable in r²SCAN or might become so, and the hybrid hasn't tested any other charge. The valence-band top is the perfect cell's highest level, moved by HSE06's own step from its k-point to the true top, and the gap of 1.7 eV is HSE06's by our DFT code. The step from the perfect cell's highest filled level to the valence-band top is 0.24 eV, by two HSE06 runs in our DFT code on r²SCAN's structures: the perfect supercell at its one k-point, and the crystal's own cell on a k-mesh. Having only one k-point shifts that level, usually downwards through the exact exchange, and counting the step from it cancels that error.", "A carrier is widely spread in the hybrid. In so small a cell its exchange with itself and the size correction then make its level too deep, so that isn't settled. In our tests such acceptors came out 0.15 to 0.35 eV deeper than measured.", "As the Fermi level rises through the gap, the defect's charge goes from 0 to −1. (0/−1) isn't settled, and came out 0.29 eV above the valence-band top and 1.37 eV below the conduction-band bottom. No positive state was found to be stable in the gap.", "Counting from the valence-band top, the study from r²SCAN's energies, in the same gap, has (0/−1) shallow, about 0.064 eV from the valence-band top by a hydrogen-like model.", "At a charge of −1, it has 1 Si at 1.92 Å and 3 Al at 2.03 Å, where P had 1 Si at 2.29 Å and 3 Al at 2.37 Å. At a charge of 0, with one unpaired electron, it has 1 Si at 1.91 Å and 3 Al at 2.03 Å, where P had 1 Si at 2.29 Å and 3 Al at 2.37 Å.", "At a charge of 0 a carrier has a wide orbital, which in so small a cell gains up to 0.12 eV too much by exchange with itself, so it may be bound that much less."]}, "run_times": {"this_property": ["Our DFT code, r²SCAN single point (6 atoms, 72 k-points): 5 s on 4 vCPUs (AMD EPYC).", "Our DFT code, HSE06 single point with band energies (6 atoms, 144 k-points, bands at 1 k-point): 23 s on 16 vCPUs (AMD EPYC).", "Our DFT code, r²SCAN single point with band energies (6 atoms, 144 k-points, bands at 4 k-points): 4 s on 4 vCPUs (AMD EPYC).", "Our DFT code, r²SCAN DFPT Γ-point phonons, permittivity and Born charges with their ground state (6 atoms, 144 k-points, 576-point k-mesh for the density and further k-points of its own for the field's response): 17 s on 16 vCPUs (AMD EPYC).", "pydefect, finite-size charge corrections, 11 runs: 2 s each on 4 vCPUs (AMD EPYC), summing to 22 s.", "Our DFT code, HSE06 single point of the perfect supercell for the step to the valence-band top (54 atoms, 1 k-point): 13 s on 16 vCPUs (Intel Xeon).", "Our DFT code, HSE06 single point with band edges for the step to the valence-band top (6 atoms, 192 k-points): 21 s on 16 vCPUs (Intel Xeon).", "Its runs, timed or not, include those on the perfect crystal, and the semilocal search for the defect's structures."]}}